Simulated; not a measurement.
{"subject": "Diffusion of one Cr adatom on α-quartz SiO₂(0001) with 9.7 geminal silanols per nm²", "series": ["Adatoms on α-quartz SiO₂(0001) with 9.7 geminal silanols per nm², in which the adatom changes"], "substrate": "The cell has H₂₈O₈₄Si₃₅ and one adatom, in 12.88 × 12.88 Å at 120°, and is 24.8 Å high. The slab was cut from the bulk crystal, with five planes of Si. Its lowest layers are held at the bulk's places, and their cut bonds are capped with OH. Its top was annealed with the learned potential PET-MAD-S 1.6, and r²SCAN+rVV10 then chose among several forms. Its lattice constants are r²SCAN+rVV10's. The clean slab was relaxed in each semilocal method, also from one random shake, which found nothing lower by over 0.02 eV.", "method": {"r²SCAN+rVV10": "Plane-wave PAW in the DFT code, with a cutoff of 570 eV (the middle of a smooth one), 2 × 2 k-points centred on Γ, Gaussian smearing of 0.01 eV extrapolated to zero, and a dipole correction. Spin is collinear, with a free moment. Each site and saddle is converged to 0.03 eV/Å on DFT's own forces, and each saddle's DFT curvature along its path is negative or nearly zero, unless a doubt says otherwise. Forces had an SCF tolerance of 1e-6 eV an atom, which is looser than the default. Each energy had the default, and the program's search for lower electronic states.", "rev-vdW-DF2": "Converged in the same way in the same cell, with a cutoff of 510 eV. r²SCAN+rVV10's points didn't give its barriers, so it had a search of its own, from those paths.", "PBEsol": "Converged in the same way in the same cell, with a cutoff of 510 eV. r²SCAN+rVV10's points didn't give its barriers, so it had a search of its own, from those paths.", "HSE06+D3(BJ)": "Single points on r²SCAN+rVV10's structures, at 510 eV, with the search for lower electronic states. D3 has its published weights, under which its coefficients can jump along a path, so the barriers are HSE06's without it. Only each route's highest saddle was repeated.", "search": "The learned potential PET-OMat-S v1.0.0, corrected to this case's 413 r²SCAN+rVV10 points, proposed the structures. From 14 unlike places it found 22 sites and traced 27 paths between sites. Exchange with the surface's atoms isn't covered. Every energy here is DFT's, but which sites a saddle joins, and the stability of each point in other directions, rest on that corrected potential. Two uncorrected potentials also relaxed starts on and between the surface's caps. DFT tried 3 proposals of theirs, which gave no site under the lowest until then. Routes that stop at a minimum beneath the surface weren't sought.", "left_out": "The energies have no zero-point or thermal part, and no spin–orbit coupling. The cell is neutral, and the surface has no defects but those named."}, "known_errors": ["Against 87 measured barriers on flat faces, mostly of metals, r²SCAN+rVV10's median error is 26% (0.08 eV), more often too high than too low, which misses our mark of 20%. Between cases that share an adatom or a substrate and differ by over 0.1 eV, it has the right order in 169 of 186 pairs, with a mean error of 47% of the mean difference. The measurements have errors too, and those of different laboratories sometimes differ severalfold. Only 9 of them aren't on metals (Ge(001), Si(001), TiO2(110), graphene), and there the median error is 31% (0.09 eV), or 26% in PBEsol.", "Against 26 measured adsorption energies of metal atoms, nearly all on metals, r²SCAN+rVV10's median error is 26% (0.53 eV; always guessing the measured median gives 15%), and it binds too strongly in 21. That misses our mark of 10%.", "A harder search from other starts, begun on another potential, was made for 19 random cases of this sort (4 slower ones, on the less symmetric faces above all, had not ended, and may do worse). It changed 1 of 18 barriers by over 0.03 eV (+0.12 eV), and 3 more had a value in only one of the searches. Rearranged structures are only met by chance, and it met one over 0.1 eV below the usual search's lowest in 4 of those cases. In one its lowest site was 0.1 eV (3%) lower.", "Thicker or wider slabs of this sort weren't tried with an adatom."], "meanings": "An adsorption energy is from the clean slab and the free atom, and is negative where the atom binds. A barrier for hopping is the highest saddle on the lowest route that was found from the adatom's lowest site to a copy of it, less that site's energy. A structure counts as rearranged, and not as a site, if an atom of the slab has left its place, or if the adatom lies over 2 Å below where it would touch the slab from above (by covalent radii). The capping O isn't counted in that height, so a site may lie between the caps or under them. At a site no such O has come off the slab. Hydrogen isn't counted in that height, and at a site the hydrogens may have turned, and one may have left its atom, by up to 4.2 Å.", "doubts": ["Some of these results are doubtful; see the notes after them."], "energies_eV": {"barrier for hopping, in any other direction": {"r²SCAN+rVV10": 0.052, "HSE06": 0.037}, "adsorption energy at the search's lowest site, which is only metastable": {"r²SCAN+rVV10": -0.193, "rev-vdW-DF2": -0.174, "PBEsol": -0.211, "HSE06+D3(BJ)": -0.277}, "adsorption energy in a structure with a surface bond to H opened": {"r²SCAN+rVV10": -2.188, "rev-vdW-DF2": -2.14, "PBEsol": -2.259}}, "not_found": ["r²SCAN+rVV10 has no barrier for hopping in the easiest direction, as it didn't converge on a saddle at the top of the path.", "rev-vdW-DF2 has no barrier for hopping in the easiest direction, as its search ended with no route whose site and highest saddle it had both matched to converged ones.", "PBEsol has no barrier for hopping in the easiest direction, as its search ended with no route whose site and highest saddle it had both matched to converged ones."], "agreement_between_methods": ["The adsorption energy spans 0.103 eV among these 4 methods, or 48% of their mean size.", "The adsorption energy in a structure with a surface bond to H opened spans 0.119 eV among these 3 methods, or 5% of their mean size.", "They agree on the sign of each energy that more than one of them gives."], "rates_per_second": {"about": "At 25, 100, 250 and 400 °C, for crossing one copy of that saddle from the site that its barrier counts from, by transition-state theory with no tunnelling or recrossing. The prefactors haven't been checked against measurements, and an error of 0.1 eV in a barrier changes a rate 49-fold at 25 °C and 5.6-fold at 400 °C.", "hopping, in any other direction": {"prefactor": "6.2e12, 7.8e12, 1.1e13, 1.4e13 (assumed to be kT/h, so these rates may be tenfold off or more)", "note": "The barrier is under 3 kT from 25 °C in r²SCAN+rVV10 and HSE06. The motion is then no longer by separate hops, and the rate is only a scale.", "r²SCAN+rVV10": "8.2e11, 1.5e12, 3.4e12, 5.7e12", "HSE06": "1.5e12, 2.5e12, 4.8e12, 7.4e12", "fastest_over_slowest": "1.8, 1.6, 1.4, 1.3"}}, "routes_in_r²SCAN+rVV10": {"barrier for hopping, in any other direction": "On the corrected potential the route has 7 moves, of 0.5, 0.7, 0.6, 1.0, 1.4, 2.0 and 0.5 Å, and advances by (0.9, -4.8) Å."}, "sites_and_saddles_in_r²SCAN+rVV10": {"lowest site": {"nearest_neighbours_A": "1 O at 3.23, 1 H at 3.33, 1 H at 3.36, 1 H at 3.43, 1 H at 3.49, 1 O at 3.66, 1 O at 3.69, 1 O at 3.72, 1 O at 3.75, 1 Si at 3.76, 1 O at 3.79, 1 O at 3.96, 1 H at 4.01", "height_over_the_clean_slab's_outermost_atom_A": 2.19, "most_displaced_atom_of_the_slab_but_any_H_that_keeps_its_bond": "O, by 0.03 Å", "adatom's_Bader_charge_e": 0.09, "adatom's_Hirshfeld_moment_muB": 5.76, "cell's_moment_muB": 6.0, "highest_filled_and_lowest_empty_level_at_the_sampled_k_points_from_the_vacuum_eV": {"r²SCAN+rVV10": [-3.91, -2.02], "HSE06+D3(BJ)": [-4.48, -1.94]}, "atoms_around_the_adatom_A": "Cr 0.00 0.00 0.00; O -2.32 -0.50 -2.19; H -2.01 1.28 -2.32; H 0.42 2.51 -2.19; H 1.34 -2.28 -2.18; H 2.62 -0.30 -2.28; O -1.59 2.15 -2.50; O -0.66 -2.64 -2.50; O -0.14 -0.48 -3.69; O 1.37 2.71 -2.19; Si -1.39 -1.39 -3.21; O 2.30 -2.08 -2.18; O 3.04 0.56 -2.49; H -3.28 -0.69 -2.20"}, "saddle of the hop in another direction": {"energy_over_the_lowest_site_eV": 0.052, "nearest_neighbours_A": "1 H at 2.75, 1 O at 2.79, 1 H at 2.93, 1 O at 3.18", "height_over_the_clean_slab's_outermost_atom_A": 2.29, "most_displaced_atom_of_the_slab_but_any_H_that_keeps_its_bond": "O, by 0.14 Å", "adatom's_Bader_charge_e": 0.09, "adatom's_Hirshfeld_moment_muB": 5.76, "cell's_moment_muB": 6.0, "highest_filled_and_lowest_empty_level_at_the_sampled_k_points_from_the_vacuum_eV": {"r²SCAN+rVV10": [-3.81, -2.18], "HSE06+D3(BJ)": [-4.32, -2.0]}, "adatom's_rough_share_of_the_motion_along_the_path": 0.91, "atoms_around_the_adatom_A": "Cr 0.00 0.00 0.00; H -1.04 -0.05 -2.55; O -0.62 0.83 -2.59; H 1.61 1.22 -2.12; O -1.27 -1.78 -2.30; O 2.53 1.47 -2.27; H -2.23 -2.00 -2.31; Si -1.27 2.13 -3.30"}, "other site 1": {"energy_over_the_lowest_site_eV": 0.0, "nearest_neighbours_A": "1 O at 3.03, 1 H at 3.25, 1 H at 3.44, 1 H at 3.51, 1 O at 3.57, 1 Si at 3.63", "height_over_the_clean_slab's_outermost_atom_A": 2.2, "most_displaced_atom_of_the_slab_but_any_H_that_keeps_its_bond": "O, by 0.04 Å", "adatom's_Bader_charge_e": 0.09, "adatom's_Hirshfeld_moment_muB": 5.76, "cell's_moment_muB": 6.0, "highest_filled_and_lowest_empty_level_at_the_sampled_k_points_from_the_vacuum_eV": {"r²SCAN+rVV10": [-3.87, -2.05]}, "atoms_around_the_adatom_A": "Cr 0.00 0.00 0.00; O -2.06 -0.35 -2.20; H -1.75 1.44 -2.33; H 1.61 -2.12 -2.18; H 0.68 2.66 -2.19; O -0.40 -2.49 -2.52; Si -1.13 -1.24 -3.22; O -1.33 2.30 -2.52; H 2.87 -0.14 -2.28; O 0.12 -0.33 -3.70; H -3.01 -0.54 -2.20; O 2.56 -1.92 -2.19; O 1.63 2.87 -2.20; H -0.81 -3.36 -2.32; O 3.30 0.71 -2.50"}, "other site 2": {"energy_over_the_lowest_site_eV": 0.006, "nearest_neighbours_A": "1 O at 2.71, 1 H at 3.24, 1 H at 3.35, 1 O at 3.40, 1 Si at 3.48", "height_over_the_clean_slab's_outermost_atom_A": 2.3, "most_displaced_atom_of_the_slab_but_any_H_that_keeps_its_bond": "O, by 0.07 Å", "adatom's_Bader_charge_e": 0.08, "adatom's_Hirshfeld_moment_muB": 5.77, "cell's_moment_muB": 6.0, "highest_filled_and_lowest_empty_level_at_the_sampled_k_points_from_the_vacuum_eV": {"r²SCAN+rVV10": [-3.74, -2.18]}, "atoms_around_the_adatom_A": "Cr 0.00 0.00 0.00; O -1.47 -0.01 -2.28; H -1.15 1.83 -2.41; H -2.43 -0.19 -2.30; O 0.20 -2.13 -2.63; Si -0.53 -0.87 -3.32; H 2.21 -1.74 -2.26; O -0.72 2.68 -2.62; O 0.71 0.05 -3.80; H -0.22 -3.00 -2.43; H 1.29 3.03 -2.26; O 3.16 -1.54 -2.28"}, "other site 3": {"energy_over_the_lowest_site_eV": 0.01, "nearest_neighbours_A": "1 O at 2.65, 1 H at 3.19, 1 H at 3.21, 1 O at 3.58, 1 Si at 3.58", "height_over_the_clean_slab's_outermost_atom_A": 2.43, "most_displaced_atom_of_the_slab_but_any_H_that_keeps_its_bond": "O, by 0.09 Å", "adatom's_Bader_charge_e": 0.07, "adatom's_Hirshfeld_moment_muB": 5.79, "cell's_moment_muB": 6.0, "highest_filled_and_lowest_empty_level_at_the_sampled_k_points_from_the_vacuum_eV": {"r²SCAN+rVV10": [-3.69, -2.22]}, "atoms_around_the_adatom_A": "Cr 0.00 0.00 0.00; O -1.10 -0.08 -2.41; H -0.78 1.77 -2.53; H -2.06 -0.26 -2.45; O 0.59 -2.19 -2.77; Si -0.16 -0.93 -3.45; O -0.35 2.62 -2.76; H 2.57 -1.79 -2.42; H 0.18 -3.05 -2.55; O 1.08 0.00 -3.92; H 1.65 2.97 -2.41"}, "structure with a surface bond to H opened": {"found": "Apart from the search, by a relaxation that began with the atom inside such a bond. Here one O–H bond has gone from 0.97 to 2.72 Å, with that H 1.63 Å from the adatom. Any other method relaxed this structure.", "nearest_neighbours_A": "1 H at 1.63, 1 O at 1.92, 1 O at 2.04", "height_over_the_clean_slab's_outermost_atom_A": 0.25, "most_displaced_atom_of_the_slab_but_any_H_that_keeps_its_bond": "H, by 1.90 Å, with its neighbours 1 Cr at 1.63 Å", "adatom's_Hirshfeld_moment_muB": 3.8, "atoms_around_the_adatom_A": "Cr 0.00 0.00 0.00; H 0.17 -1.31 0.97; O 1.85 0.46 -0.26; O -1.98 -0.28 -0.39; O -1.01 1.68 -1.67; H -2.25 -1.25 -0.39; H 2.10 1.98 -0.32; Si 2.58 -0.57 -1.24; Si -2.45 1.01 -1.27; O 1.53 -0.97 -2.45; O -0.04 -2.89 -1.74; Si 0.47 -2.04 -3.02; O -2.30 -2.86 -0.34; O 2.34 2.96 -0.40; O 3.29 -1.86 -0.55; H 2.82 -2.66 -0.27; O -3.31 2.02 -0.34; Si -0.50 2.59 -2.96; O -0.83 -1.36 -3.69; Si -1.30 -3.78 -1.26"}}, "in_the_other_searches": {"rev-vdW-DF2": {"lowest site": {"nearest_neighbours_A": "1 H at 3.42, 1 O at 3.42, 2 H at 3.46, 1 H at 3.49, 2 O at 3.78, 1 O at 3.79, 1 O at 3.80, 1 O at 3.87, 1 Si at 3.92, 1 O at 3.96, 1 H at 4.20, 1 Si at 4.36", "size_of_the_adatom's_moment_muB": 5.77}}, "PBEsol": {"lowest site": {"nearest_neighbours_A": "1 O at 1.93, 1 O at 2.06, 1 Si at 2.38", "size_of_the_adatom's_moment_muB": 3.88}}}, "clean_surface": {"band_edges_on_a_Γ_centred_3x3_mesh_from_the_vacuum_eV": {"r²SCAN+rVV10": [-8.37, -1.91], "HSE06+D3(BJ)": [-9.29, -1.64]}, "the_same_at_the_k_points_of_the_adatom's_runs,_which_can_miss_the_edges": {"r²SCAN+rVV10": [-8.36, -1.91], "HSE06+D3(BJ)": [-9.28, -1.64]}}, "free_atom": {"moment_muB": {"r²SCAN+rVV10": 6.0, "rev-vdW-DF2": 6.0, "PBEsol": 6.0, "HSE06+D3(BJ)": 6.0}}, "notes_on_the_results": {"doubts": ["The search's lowest site opens no bond of the surface's caps. A separate start, with the atom inside one of the surface's bonds to H, ended with one O–H bond open, 1.99 eV lower in r²SCAN+rVV10. So any barriers are those of a metastable adatom, and the barrier to that reaction wasn't calculated.", "The search in r²SCAN+rVV10 ended with a site or path that DFT hadn't converged and that might change a barrier.", "The search in PBEsol stopped at its limit of paths or time, with rival routes untraced, so a barrier may be too high.", "In r²SCAN+rVV10 the routes are those of an earlier round of the search. The last round's corrected potential lost one of them, or put its site or top at a point that DFT hadn't converged, within 0.1 eV.", "The search met a structure in which the atom has gone beneath the surface, or displaced or reacted with its atoms, and which is 0.82 eV lower in PBEsol. So any barriers are those of a metastable adatom, and the barrier to that structure, which wasn't calculated, may be lower.", "The methods give the adatom unlike spins at its lowest site, with 5.8 μB in r²SCAN+rVV10, 5.8 μB in rev-vdW-DF2, 3.9 μB in PBEsol and 5.8 μB in HSE06+D3(BJ)."]}, "run_times": ["r²SCAN+rVV10 relaxation of a clean slab (147 atoms): 150 s on 16 vCPUs (AMD EPYC).", "search for sites and paths on the learned potential PET-OMat-S v1.0.0 (148 atoms): 9,130 s on 16 vCPUs (AMD EPYC).", "r²SCAN+rVV10 single points that steer the search in the DFT code, 51 runs (148 atoms): 134 to 1,631 s each on 16 vCPUs (AMD EPYC, AMD EPYC 9755, Intel Xeon, Intel Xeon 6975P-C, Intel Xeon Platinum 8488C).", "search for sites and paths on the learned potential PET-OMat-S v1.0.0, corrected to the DFT points so far, 26 runs (148 atoms): 495 to 20,410 s each on 16 vCPUs (AMD EPYC, Intel Xeon).", "r²SCAN+rVV10 points that settle a minimum, and its search for lower states, in the DFT code, 3 runs (148 atoms): 567 to 963 s each on 16 vCPUs (AMD EPYC, Intel Xeon).", "r²SCAN+rVV10 points that settle a saddle, and its search for lower states, in the DFT code, 8 runs (148 atoms): 543 to 6,873 s each on 16 vCPUs (AMD EPYC, Intel Xeon).", "search for sites between the caps, on the learned potential PET-OMat-S v1.0.0 (148 atoms): 165 s on 16 vCPUs (AMD EPYC).", "search for sites between the caps, on the learned potential PET-MAD-S v1.6.0 (148 atoms): 380 s on 16 vCPUs (AMD EPYC).", "r²SCAN+rVV10 single points that steer the search in the DFT code, 9 runs (148 atoms): 15 to 33 s each on one H100.", "r²SCAN+rVV10 points that settle a saddle, and its search for lower states, in the DFT code, 22 runs (148 atoms): 39 to 268 s each on one H100.", "r²SCAN+rVV10 points that settle a minimum, and its search for lower states, in the DFT code, 11 runs (148 atoms): 45 to 84 s each on one H100.", "r²SCAN+rVV10 single point of a clean slab, with the search for lower states, in the DFT code (147 atoms): 100 s on 16 vCPUs (AMD EPYC).", "r²SCAN+rVV10 states of a free atom in the DFT code (1 atoms): 37 s on 8 vCPUs (AMD EPYC).", "r²SCAN+rVV10 single point of a clean slab, for its band edges, in the DFT code (147 atoms): 8 s on one H200.", "rev-vdW-DF2 relaxation of a clean slab, 2 runs (147 atoms): 79 to 175 s each on 16 vCPUs (AMD EPYC).", "rev-vdW-DF2 points that settle a minimum, and its search for lower states, in the DFT code, 11 runs (148 atoms): 34 to 104 s each on one H100.", "PBEsol relaxation of a clean slab, 2 runs (147 atoms): 68 to 172 s each on 16 vCPUs (AMD EPYC).", "PBEsol points that settle a minimum, and its search for lower states, in the DFT code, 10 runs (148 atoms): 54 to 116 s each on one H100.", "r²SCAN+rVV10 single points for the adatom's vibrations in the DFT code, 2 runs (148 atoms): 28 to 30 s each on one H100.", "rev-vdW-DF2 single point of a clean slab, with the search for lower states, in the DFT code (147 atoms): 112 s on 16 vCPUs (AMD EPYC).", "rev-vdW-DF2 states of a free atom in the DFT code (1 atoms): 26 s on 8 vCPUs (AMD EPYC).", "rev-vdW-DF2 points that settle a saddle, and its search for lower states, in the DFT code, 17 runs (148 atoms): 46 to 204 s each on one H100.", "rev-vdW-DF2 single points that steer the search in the DFT code, 67 runs (148 atoms): 13 to 38 s each on one H100.", "PBEsol single point of a clean slab, with the search for lower states, in the DFT code (147 atoms): 172 s on 16 vCPUs (AMD EPYC).", "PBEsol states of a free atom in the DFT code (1 atoms): 13 s on 8 vCPUs (AMD EPYC).", "PBEsol points that settle a saddle, and its search for lower states, in the DFT code, 14 runs (148 atoms): 30 to 83 s each on one H100.", "PBEsol single points that steer the search in the DFT code, 48 runs (148 atoms): 12 to 59 s each on one H100.", "HSE06+D3(BJ) single point of a clean slab, with the search for lower states, in the DFT code (147 atoms): 44 s on one H100.", "HSE06+D3(BJ) states of a free atom in the DFT code (1 atoms): 27 s on 8 vCPUs (AMD EPYC).", "HSE06+D3(BJ) single point of a clean slab, for its band edges, in the DFT code (147 atoms): 13 s on one H100.", "HSE06+D3(BJ) single points, with the search for lower states, in the DFT code (148 atoms): 77 s on one H100."]}